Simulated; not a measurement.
{"step": "Rh(hfac)* + O* → Rh(CF3C(O)CC(CF3)O)* + OH*", "abbreviations": {"hfac": "hexafluoroacetylacetonate, C5HO2F6"}, "face": "Rh(100)", "about": "Part of a network of reactions for the thermal atomic layer deposition of Rh on itself. The slab was cut from the crystal at rev-vdW-DF2's lattice (a = 3.811 Å), and is 7.6 Å thick, with its lowest 60% of atoms held. In rev-vdW-DF2 its surface energy is 14% above that of the lowest face that was tried, (111). In rev-vdW-DF2's tests of this slab with Cl, CO and an adatom, a finer k-mesh than the energies' moved an energy of adsorption by up to 0.01 eV (0.6%), a wider cell (where the site was the same) by 0.007 eV (0.4%), and more held layers by 0.02 eV (1.1%), where the percentages are of those energies' mean size.", "method": "Plane-wave PAW DFT in our DFT code. rev-vdW-DF2 made the structures and vibrations, from starts that learned potentials proposed, and r²SCAN+rVV10, optB88-vdW and RPBE are single points on those structures. optB88-vdW is close kin to rev-vdW-DF2, so their agreement shows little, and RPBE has no dispersion, so it binds large fragments too weakly. A star marks what is adsorbed. Each fragment is alone in its cell on a clean face, where a film that grows is crowded and rough. Energies are electronic, with no zero-point energy unless they say so. The slab is Rh125, with its lowest 75 atoms held, in a cell of 1.82 nm² by 27.5 Å, with a dipole correction. Its k-mesh is 2×2 shifted for structures and 3×3 shifted for energies, which are extrapolated from a Gaussian smearing of 0.2 eV. Each energy had a search for lower electronic states. rev-vdW-DF2's also tested for a magnet, and the other methods have spin only where it found one. Wavenumbers are with the slab held still, so by the reduced mass the stretch of a bond to one of its atoms is too low, by up to about half where that atom is much the lighter. Reactants and products are each at their lowest found, and apart, from runs that aren't among those timed here. Atoms count as bonded within 1.22 times the sum of their covalent radii plus 0.1 Å, and hollows of different stacking aren't told apart.", "search": "The learned potential PET-MAD began 18 scans and 40 guesses with the bonds half made, and refined the lowest, which it also tried at 24 other places. Another learned potential climbed from 32 copies of the lowest tops. A second search began from a low pose of Rh(hfac)* that DFT had relaxed. DFT tried 4 of the lowest paths, and a lower one may exist. Moves between sites and conformers are taken to be faster than the step. One calculator jumped between all these structures, which is the likely cause of any warning on its trajectory's energy.", "known_errors": ["Against 15 barriers of small molecules on Ru, Rh, Ir and NiAl, derived from measurements (three are those of functionals that match molecular beams, one of them RPBE), the mean absolute error was 0.41 eV (46% of the mean size) in rev-vdW-DF2, 0.50 (55%) in r²SCAN+rVV10, 0.35 (39%) in optB88-vdW and 0.16 (18%) in RPBE. On average rev-vdW-DF2 put the 7 from the gas 0.56 eV (77%) too low, the 5 splittings on the surface 0.29 eV (31%) too low and the 3 recombinations 0.28 eV (22%) too high. In rev-vdW-DF2, 29 differences between them of over 0.2 eV (0.87 on average) were 58% off, and 86% had the right sign. So rev-vdW-DF2 missed our pass mark (0.2 eV and 25%, with differences under 50% off and 85% right in sign). RPBE met it. Trends between faces are barely tested. No measured case had a halogen, a precursor or a large ligand, or was on Mo or a silicide.", "In all 26 whole reactions that were checked against tabulated enthalpies (of metal halides, carbonyls and RuO₄), all four methods put the way from the gaseous precursor to the film too far uphill, by a mean 1.6 to 1.9 eV a molecule (47% to 57% of the mean size). Their spread doesn't show this error, and how it's shared among the steps is unknown.", "A random 162 steps were searched again on PET-MAD alone, about three times as hard and from another seed. In rev-vdW-DF2 its top was over 0.1 eV lower (about 14% of a typical barrier) in 24, and that much higher in 11. Only 10 of the lower ones were converged saddles that lead to the products, and those were at most 0.5 eV lower.", "As a test of the program alone, VASP made r²SCAN+rVV10 single points on the same structures for 1099 steps of smaller fragments without spin. Its barriers differed from our DFT code's by a mean 0.004 eV (0.6% of their mean size), and by at most 0.03."], "outcome": "The top is a saddle that was converged on DFT's forces, with a negative curvature along its mode. DFT relaxations from its two sides gave the structures before and after it. Those could stop at 0.05 eV/Å, so either may be a shelf and no true minimum.", "top_above_the_reactants_eV": {"rev-vdW-DF2": 1.2, "r²SCAN+rVV10": 1.26, "optB88-vdW": 1.26, "RPBE": 1.3, "range": "0.10 eV, 8% of their mean size (0.06 eV without RPBE)"}, "reaction_energy_eV": {"rev-vdW-DF2": -0.17, "r²SCAN+rVV10": -0.26, "optB88-vdW": -0.12, "RPBE": -0.15, "range": "0.14 eV, 80% of their mean size (0.14 eV without RPBE)", "signs": "agree"}, "rates": {"about": "By transition-state theory, at kT/h over the highest in free energy of the top and the two sides, with no tunnelling, diffusion or count of equivalent paths. Where two fragments meet, a constant is per site, and is to be multiplied by both coverages. The adsorbate's atoms vibrate harmonically on a rigid slab, with imaginary modes and those under 50 cm⁻¹ raised to that, which understates the entropy of what is loosely bound.", "°C": [200, 300, 400], "forward": {"rev-vdW-DF2_zero_point_change_to_the_top_eV": -0.11, "rev-vdW-DF2_prefactor_over_the_top_at_300_°C_per_s": "2.1e+12", "log10_rate_constant_per_s": {"rev-vdW-DF2": [0.7, 2.8, 4.2], "r²SCAN+rVV10": [0.1, 2.2, 3.7], "optB88-vdW": [0.1, 2.3, 3.8], "RPBE": [-0.3, 1.9, 3.5], "range": [1.0, 0.9, 0.7], "range_without_RPBE": [0.6, 0.6, 0.5]}}, "backward": {"rev-vdW-DF2_zero_point_change_to_the_top_eV": -0.12, "rev-vdW-DF2_prefactor_over_the_top_at_300_°C_per_s": "2.6e+12", "log10_rate_constant_per_s": {"rev-vdW-DF2": [-0.9, 1.4, 3.0], "r²SCAN+rVV10": [-2.5, 0.1, 1.9], "optB88-vdW": [-1.0, 1.4, 3.0], "RPBE": [-1.7, 0.7, 2.5], "range": [1.6, 1.3, 1.1], "range_without_RPBE": [1.6, 1.3, 1.1]}}}, "in_rev-vdW-DF2": {"apart": {"Rh(hfac)*": "Rh to 4 Rh; O to 1 Rh (×2); C to 1 Rh (×2); C to 2 Rh", "O*": "O to 4 Rh", "Rh(CF3C(O)CC(CF3)O)*": "Rh to 4 Rh; O to 2 Rh (×2); C to 1 Rh (×2); C to 2 Rh", "OH*": "O to 2 Rh"}, "along_the_path": {"before": {"eV_against_the_top_on_the_structures_mesh": -1.06, "parting_C4–H5_Å": 1.09, "forming_H5–O16_Å": 2.3, "bonded": "Rh to 4 Rh; O to 1 Rh (×2); C to 1 Rh (×2); C to 2 Rh; O to 2 Rh"}, "top": {"eV_against_the_top_on_the_structures_mesh": 0.0, "parting_C4–H5_Å": 1.61, "forming_H5–O16_Å": 1.09, "bonded": "Rh to 4 Rh; O to 1 Rh (×2); C to 1 Rh (×2); C to 2 Rh; O to 2 Rh"}, "after": {"eV_against_the_top_on_the_structures_mesh": -0.07, "parting_C4–H5_Å": 2.41, "forming_H5–O16_Å": 0.98, "bonded": "Rh to 4 Rh; O to 1 Rh (×2); C to 1 Rh (×2); C to 2 Rh; O to 2 Rh"}}, "at_the_top": {"bonds_to_the_slab_Å": {"Rh1–Rh(s)": [2.52, 2.52, 2.54, 2.54], "O2–Rh(s)": [2.05], "C3–Rh(s)": [2.11], "C4–Rh(s)": [2.25, 2.25], "C6–Rh(s)": [2.11], "O7–Rh(s)": [2.05], "O16–Rh(s)": [2.01, 2.01]}, "own_bonds_Å": {"O2–C3": 1.35, "C3–C4": 1.46, "C4–C6": 1.46, "C6–O7": 1.35, "C6–C8": 1.54, "C8–F9": 1.36, "C8–F10": 1.35, "C8–F11": 1.35, "C3–C12": 1.54, "C12–F13": 1.36, "C12–F14": 1.35, "C12–F15": 1.35}, "bader_charge_e": -1.53, "bader_charges_e": {"Rh1": 0.27, "O2": -0.97, "C3": 0.55, "C4": -0.3, "C6": 0.55, "O7": -0.97, "C8": 1.75, "F9": -0.64, "F10": -0.64, "F11": -0.61, "C12": 1.75, "F13": -0.64, "F14": -0.64, "F15": -0.61, "O16": -0.89}, "work_function_eV": {"clean": 5.37, "with_it": 5.66}, "d_band_centre_of_the_bonded_atoms_when_clean_eV": -1.69, "largest_move_of_a_slab_atom_Å": 0.15, "wavenumbers_cm-1": "303i 45 53 57 63 64 74 97 117 135 166 175 204 212 214 246 300 307 352 355 361 370 449 455 474 491 509 544 556 603 645 649 723 729 765 947 1003 1017 1048 1055 1085 1092 1119 1132 1182 1193 1250 1455", "structure_Å": "Rh1 0.00 0.00 1.68; O2 1.45 1.90 2.06; C3 1.29 3.25 2.06; C4 0.00 3.91 1.84; H5 0.00 5.52 1.86; C6 -1.28 3.25 2.06; O7 -1.45 1.90 2.06; C8 -2.25 3.89 3.07; F9 -3.53 3.51 2.84; F10 -2.21 5.23 3.07; F11 -1.92 3.47 4.32; C12 2.25 3.89 3.07; F13 3.54 3.51 2.84; F14 2.21 5.23 3.07; F15 1.93 3.47 4.32; O16 0.00 6.56 1.53; Rh(s) -1.35 -1.42 0.06; Rh(s) -1.46 1.30 0.10; Rh(s) 1.35 -1.42 0.06; Rh(s) 1.46 1.30 0.10; Rh(s) 1.40 3.98 0.08; Rh(s) -1.40 3.98 0.08; Rh(s) -1.39 6.71 0.08; Rh(s) 1.39 6.71 0.08"}}, "notes": ["Whatever has over nine atoms other than H is in a wider cell than the rest. Each energy is taken against its own cell's clean slab."], "doubts": ["Some of these results are doubtful; see the notes after them."], "notes_on_the_results": {"doubts": ["Rh(CF3C(O)CC(CF3)O)* has a ligand that touches its Rh only by another atom than the usual O, which is 3.32 Å away."]}, "run_times": ["a search for a fragment's poses with the learned potential PET-MAD (140 atoms): 1,819 s on 16 vCPUs (AMD EPYC).", "a search for a step's saddles with the learned potential PET-MAD, 2 runs (141 atoms): 1,329 to 3,262 s each on 16 vCPUs (AMD EPYC).", "rev-vdW-DF2 search for a saddle and its ends in our DFT code, with the learned potential PET-MAD choosing the steps, 2 runs (141 atoms): 1,678 to 2,373 s each on 16 vCPUs (AMD EPYC).", "rev-vdW-DF2 relaxation of a slab in our DFT code (125 atoms): 209 s on 16 vCPUs (Intel Xeon).", "a run of our DFT code that needed more memory, 2 runs (125 to 141 atoms): 429 to 1,071 s each on 16 vCPUs (Intel Xeon).", "rev-vdW-DF2 single point on a slab in our DFT code, with a search for lower electronic states, 2 runs (125 to 141 atoms): 535 to 957 s each on 32 vCPUs (AMD EPYC, Intel Xeon).", "r²SCAN+rVV10 single point on a slab in our DFT code, with a search for lower electronic states, 2 runs (125 to 141 atoms): 551 to 576 s each on 16 vCPUs (AMD EPYC, Intel Xeon).", "optB88-vdW single point on a slab in our DFT code, with a search for lower electronic states, 2 runs (125 to 141 atoms): 217 to 224 s each on 16 vCPUs (AMD EPYC).", "RPBE single point on a slab in our DFT code, with a search for lower electronic states, 2 runs (125 to 141 atoms): 101 to 183 s each on 16 vCPUs (AMD EPYC).", "rev-vdW-DF2 single point on a slab in our DFT code, with a search for lower electronic states (125 atoms): 273 s on 16 vCPUs (Intel Xeon).", "searches for saddles and their ends with a learned potential, and not DFT (141 atoms): 32 s on one shared H100.", "rev-vdW-DF2 force constants of an adsorbate by finite differences in our DFT code, 3 runs (141 atoms): 1,505 to 2,297 s each on 16 vCPUs (AMD EPYC, Intel Xeon)."]}